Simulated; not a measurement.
{"formula": "MnB4", "space_group": "P2_1/c", "property": "relaxed structure and ground state", "method": {"name": "AM05", "program": "VASP 6.6.1", "in_general": "The crystal is relaxed with density functional theory in VASP, a plane-wave PAW code, using AM05, a GGA functional, with spin. DFT starts from a learned potential's guess (PET-MAD or PET-OMat) where that lies near the starting structure, and from the starting structure too where the guess goes far. A few collinear magnetic orders are tried wherever a moment survives, and the relaxation keeps the starting symmetry unless such an order lowers it. All this is at 0 K, for perfectly ordered crystals, without zero-point energy, spin–orbit coupling, a Hubbard U or long-range dispersion forces. VASP gives the energies, forces and stresses, and our own optimiser moves the atoms and the cell, with the stress corrected for the finite cutoff."}, "structure": {"cell": {"a": 5.37, "b": 5.332, "c": 5.407, "beta": 114.52}, "sites": [["Mn", "4e", 0.2293, 0.0006, 0.2222], ["B", "4e", 0.1351, 0.6868, 0.3613], ["B", "4e", 0.1711, 0.1293, 0.8229], ["B", "4e", 0.3372, 0.6295, 0.1568], ["B", "4e", 0.372, 0.1816, 0.6225]], "relaxed_in": "AM05", "starting_structure": "a calculated one from the Materials Project", "before_relaxation": {"space_group": "P2_1/c", "cell": {"a": 5.422, "b": 5.327, "c": 5.455, "beta": 114.82}, "sites": [["Mn", "4e", 0.2287, 0.0006, 0.2223], ["B", "4e", 0.1352, 0.6871, 0.362], ["B", "4e", 0.1707, 0.1299, 0.8244], ["B", "4e", 0.3367, 0.6293, 0.1582], ["B", "4e", 0.3706, 0.1814, 0.6255]]}}, "values": {"volume_Å3_per_atom": 7.04, "density_g_per_cm3": 4.63, "formation_energy_eV_per_atom": -0.354, "band_gap_eV": 0.0, "magnetic_order": "none"}, "notes_on_the_results": {"notes": ["Relaxed MnB₄: space group P2_1/c, 20 atoms in the primitive cell, 7.04 Å³ per atom, 4.63 g/cm³", "Neighbours: Mn has 12 B at 1.98 to 2.28 Å and 1 Mn at 2.63 Å. B1 has 4 B at 1.72 to 1.87 Å and 3 Mn (1 at 1.98, 1 at 2.06 and 1 at 2.07 Å). B2 has 5 B at 1.72 to 2.04 Å and 3 Mn (1 at 2.10, 1 at 2.16 and 1 at 2.17 Å). B3 has 5 B at 1.69 to 2.04 Å and 3 Mn (1 at 2.13, 1 at 2.25 and 1 at 2.28 Å). B4 has 4 B (1 at 1.69, 2 at 1.83 and 1 at 1.84 Å) and 3 Mn (1 at 2.02, 1 at 2.18 and 1 at 2.20 Å).", "DFT ends in this structure both from the starting structure and from a learned potential's guess.", "Formation energy: −0.354 eV per atom, from fcc Mn (space group Fm-3m, not its usual form) and α-rhombohedral B (space group R-3m).", "Magnetism: no moments. No lower state came from starting with parallel or opposed spins.", "Band gap (AM05): none, as the valence and conduction bands overlap, by at least 0.05 eV. The density of states at the Fermi level, averaged over about 0.1 eV, is 0.03 per eV per atom."]}, "run_times": {"this_calculation": ["VASP, AM05 single point, 19 runs: from 35 s (20 atoms, 32 k-points, spin-polarised, light settings) to 7.8 min (40 atoms, 90 k-points, spin-polarised, light settings) on 32 vCPUs (AMD EPYC), summing to 43 min.", "The learned potential PET-OMat, finite-difference Hessian to precondition DFT's relaxation, 2 runs (20 atoms): 11 to 12 s each on 4 vCPUs (AMD EPYC).", "VASP, AM05 relaxation, 2 runs (20 atoms, 5 steps): 3.5 min (144 k-points) and 3.6 min (56 k-points) on 32 vCPUs (AMD EPYC).", "VASP, AM05 single point with band energies (20 atoms, 300 k-points, bands at 1,091 k-points): 8.5 min on 32 vCPUs (AMD EPYC).", "Together these used 31 vCPU-hours."]}}